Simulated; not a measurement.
{"step": "HCOOH* → HCO* + OH*", "covered_by": "PhMe*, 2 in the cell, or 1.1 a nm²", "abbreviations": {"PhMe": "toluene, C7H8"}, "face": "Mo(110)", "about": "Part of a network of reactions for the thermal atomic layer deposition of Mo on itself. The slab was cut from the crystal at rev-vdW-DF2's lattice (a = 3.149 Å), and is 6.7 Å thick, with its lowest 50% of atoms held. In rev-vdW-DF2's tests of this slab with Cl, CO and an adatom, a finer k-mesh than the energies' moved an energy of adsorption by up to 0.03 eV (1.5%), a wider cell (where the site was the same) by 0.02 eV (0.8%), and more held layers by 0.02 eV (0.9%), where the percentages are of those energies' mean size. ", "method": "Plane-wave PAW DFT in our DFT code. rev-vdW-DF2 made the structures and vibrations, from starts that learned potentials proposed, and r²SCAN+rVV10, optB88-vdW and RPBE are single points on those structures. optB88-vdW is close kin to rev-vdW-DF2, so their agreement shows little. RPBE has no dispersion, so it binds large fragments too weakly, to the slab and to each other. A star marks what is adsorbed. Energies are electronic, with no zero-point energy unless they say so. PET-MAD ran with D3 dispersion. The slab is Mo100, with its lowest 50 atoms held, in a cell of 1.75 nm² by 25 Å, with a dipole correction. Its k-mesh is 2×2 shifted for structures and 3×3 for energies, which are extrapolated from a Gaussian smearing of 0.2 eV. Each energy had a search for lower electronic states. rev-vdW-DF2's also tested for a magnet, and the other methods have spin only where it found one. In a bond or a structure the slab's atoms are marked (s) and the layer's (l), and z is from the slab's highest atom under the layer alone. Atoms count as bonded within 1.22 times the sum of their covalent radii plus 0.1 Å, and hollows of different stacking aren't told apart. Wavenumbers are with the slab held still, so by the reduced mass the stretch of a bond to one of its atoms is too low, by up to about half where that atom is much the lighter. The layer is held still too, so the stretch of a heavy atom's bond to one of its light atoms can be several times too low. The layer's copies are spectators, and whatever the equation names is added to them. Every structure has that same count, which stay whole on the slab but are arranged anew, and its energy is taken against the layer alone, as its own search arranged it, which needn't be the lowest way. What is added can squeeze the spectators into the rest of a small cell, which can cost more than on a wide face at this coverage. Only a metal atom that is added, bare or in a complex, may bond to spectators, and not if one of its ligands is their like. Any other bond to one counts as another species, and so as another step. Whether such a layer would form, or last at a process's temperature, isn't tested here. Each reactant and product is at its lowest found, in a cell of its own with the whole layer.", "the_layer_alone_in_rev-vdW-DF2": {"copies_by_their_bonds": {"C to 1 Mo (×3); C to 2 Mo (×2); C to 3 Mo": 2}}, "search": "The learned potential PET-MAD began 18 scans and 40 guesses with the bonds half made, tried tops in 64 further arrangements of the spectators, and refined the lowest. DFT tried 3 of its lowest paths, and a lower one may exist. Moves between sites, of the spectators too, are taken to be faster than the step.", "known_errors": ["Against 15 barriers of small molecules on Ru, Rh, Ir and NiAl, derived from measurements (three are those of functionals that match molecular beams, one of them RPBE), the mean absolute error was 0.41 eV (46% of the mean size) in rev-vdW-DF2, 0.50 (55%) in r²SCAN+rVV10, 0.35 (39%) in optB88-vdW and 0.16 (18%) in RPBE. On average rev-vdW-DF2 put the 7 from the gas 0.56 eV (77%) too low, the 5 splittings on the surface 0.29 eV (31%) too low and the 3 recombinations 0.28 eV (22%) too high. In rev-vdW-DF2, 29 differences between them of over 0.2 eV (0.87 on average) were 58% off, and 86% had the right sign. So rev-vdW-DF2 missed our pass mark (0.2 eV and 25%, with differences under 50% off and 85% right in sign). RPBE met it. Trends between faces are barely tested. No measured case had a halogen, a precursor or a large ligand, or was on Mo or a silicide.", "That check is of clean faces. Among spectators only two values were checked, water's binding among O on Ru and CO's barrier to burning among O on Rh (with 0.44 of a layer, against the measured 0.5), and the mean absolute error was 0.18 eV (20% of the mean size) in rev-vdW-DF2, 0.33 (37%) in r²SCAN+rVV10, 0.18 (21%) in optB88-vdW and 0.27 (30%) in RPBE. These are too few for a pass.", "A lower arrangement may exist. A fragment that is no step's reactant has seldom had such a start.", "Of 161 random states and tops on covered faces, a search twice as long from another seed found one lower by over 0.1 eV for 29 (18%), by 1.12 eV at most, and only a higher one for 25. It found one for 1 of the 2 that had none.", "In 14 random cases with no spin in the narrower cells, VASP's r²SCAN+rVV10 gave the saddles' heights over their two ends within 0.008 eV of this program's on average (1.0% of their mean size), and 0.04 eV at worst."], "outcome": "The top is a saddle that was converged on DFT's forces, with a negative curvature along its mode. DFT relaxations from its two sides gave the structures before and after it. Those could stop at 0.05 eV/Å, so either may be a shelf and no true minimum.", "top_above_the_reactants_eV": {"covered": {"rev-vdW-DF2": 0.32, "r²SCAN+rVV10": 0.33, "optB88-vdW": 0.31, "RPBE": 0.35, "range": "0.04 eV, 12% of their mean size (0.02 eV without RPBE)"}, "clean": {"rev-vdW-DF2": 0.25, "r²SCAN+rVV10": 0.28, "optB88-vdW": 0.22, "RPBE": 0.21}}, "top_above_the_free_molecule_eV": {"covered": {"rev-vdW-DF2": -1.36, "r²SCAN+rVV10": -1.6, "optB88-vdW": -1.41, "RPBE": -0.27, "range": "1.33 eV, 115% of their mean size (0.24 eV without RPBE)", "signs": "agree"}, "clean": {"rev-vdW-DF2": -1.44, "r²SCAN+rVV10": -1.65, "optB88-vdW": -1.5, "RPBE": -0.46}}, "top_above_the_products_eV": {"covered": {"rev-vdW-DF2": 1.78, "r²SCAN+rVV10": 1.92, "optB88-vdW": 1.75, "RPBE": 1.72, "range": "0.20 eV, 11% of their mean size (0.17 eV without RPBE)"}, "clean": {"rev-vdW-DF2": 1.75, "r²SCAN+rVV10": 1.91, "optB88-vdW": 1.72, "RPBE": 1.6}}, "reaction_energy_eV": {"covered": {"rev-vdW-DF2": -1.46, "r²SCAN+rVV10": -1.59, "optB88-vdW": -1.44, "RPBE": -1.37, "range": "0.22 eV, 15% of their mean size (0.15 eV without RPBE)", "signs": "agree"}, "clean": {"rev-vdW-DF2": -1.5, "r²SCAN+rVV10": -1.63, "optB88-vdW": -1.49, "RPBE": -1.39}}, "rise_of_the_top_from_the_clean_face_eV": {"rev-vdW-DF2": 0.08, "r²SCAN+rVV10": 0.05, "optB88-vdW": 0.09, "RPBE": 0.19, "range": "0.14 eV, 137% of their mean size (0.04 eV without RPBE)", "signs": "agree"}, "rates": {"about": "By transition-state theory, at kT/h over the highest in free energy of the top and the two sides, with no tunnelling, diffusion or count of equivalent paths. Where two fragments meet, a constant is per site, and is to be multiplied by both coverages. The adsorbate's atoms vibrate harmonically on a rigid slab, with imaginary modes and those under 50 cm⁻¹ raised to that, which understates the entropy of what is loosely bound. They leave out the layer's own vibrations and the entropy of its arrangements.", "°C": [200, 300, 400], "forward": {"rev-vdW-DF2_zero_point_change_to_the_top_eV": -0.08, "rev-vdW-DF2_prefactor_over_the_top_at_300_°C_per_s": "1.3e+13", "log10_rate_constant_per_s": {"rev-vdW-DF2": [10.4, 10.9, 11.3], "r²SCAN+rVV10": [10.3, 10.9, 11.3], "optB88-vdW": [10.5, 11.0, 11.4], "RPBE": [10.1, 10.7, 11.1], "range": [0.4, 0.3, 0.3], "range_without_RPBE": [0.2, 0.1, 0.1]}}, "backward": {"rev-vdW-DF2_zero_point_change_to_the_top_eV": 0.01, "rev-vdW-DF2_prefactor_over_the_top_at_300_°C_per_s": "9.0e+12", "log10_rate_constant_per_s": {"rev-vdW-DF2": [-6.1, -2.8, -0.4], "r²SCAN+rVV10": [-7.6, -4.0, -1.5], "optB88-vdW": [-5.8, -2.5, -0.2], "RPBE": [-5.5, -2.3, 0.0], "range": [2.1, 1.7, 1.5], "range_without_RPBE": [1.8, 1.5, 1.3]}}, "from_the_gas": {"about": "Of an ideal gas that is trapped at every collision, and then either leaves or takes this step, on 15 sites a nm². It assumes a free way to where the path begins, which may be a ready hole in the layer, so the real chance may be orders of magnitude lower.", "collisions_per_site_and_s_at_10_Pa": [12000.0, 11000.0, 10000.0], "log10_chance_per_collision_if_the_way_in_is_free": {"rev-vdW-DF2": [0.0, 0.0, 0.0], "r²SCAN+rVV10": [0.0, 0.0, 0.0], "optB88-vdW": [0.0, 0.0, 0.0], "RPBE": [-1.4, -1.9, -2.2], "range": [1.4, 1.9, 2.2], "range_without_RPBE": [0.0, 0.0, 0.0]}}}, "in_rev-vdW-DF2": {"apart": {"HCOOH*": "O to 2 Mo; C to 1 Mo; O to 1 Mo", "HCO*": "C to 3 Mo; O to 2 Mo", "OH*": "O to 3 Mo"}, "along_the_path": {"before": {"eV_against_the_top_on_the_structures_mesh": -0.32, "parting_C2–O4_Å": 1.49, "bonded": "O to 2 Mo; C to 1 Mo; O to 1 Mo"}, "top": {"eV_against_the_top_on_the_structures_mesh": 0.0, "parting_C2–O4_Å": 1.76, "bonded": "O to 2 Mo (×2); C to 1 Mo"}, "after": {"eV_against_the_top_on_the_structures_mesh": -0.9, "parting_C2–O4_Å": 2.95, "bonded": "O to 2 Mo (×2); C to 2 Mo"}}, "at_the_top": {"bonds_to_the_slab_Å": {"O1–Mo(s)": [2.12, 2.27], "C2–Mo(s)": [2.19], "O4–Mo(s)": [2.17, 2.41]}, "own_bonds_Å": {"O1–C2": 1.36, "C2–H3": 1.11, "C2–O4": 1.76, "O4–H5": 0.98}, "bader_charge_e": -1.18, "bader_charges_e": {"O1": -1.13, "C2": 0.44, "H3": 0.04, "O4": -1.08, "H5": 0.55}, "work_function_eV": {"the_layer_alone": 3.99, "with_it": 3.79}, "wavenumbers_cm-1": "357i 149 176 183 338 364 398 453 506 795 1022 1036 1192 2902 3513", "to_the_nearest_spectators_Å": ["O4–H(l) 3.13", "H5–H(l) 3.42"], "structure_Å": "O1 0.00 0.00 1.66; C2 1.32 0.34 1.76; H3 1.60 0.66 2.78; O4 2.02 -1.28 1.74; H5 1.92 -1.86 2.52; Mo(s) 0.38 -1.49 -0.02; Mo(s) -0.61 1.09 -0.06; Mo(s) 2.20 1.10 -0.10; Mo(s) 3.15 -1.58 -0.09; H(l) 5.01 -1.52 2.61; H(l) 1.04 -5.16 2.44"}}, "notes": ["Some of the clean face's values are from a cell of another width."], "doubts": ["The barrier to getting through the layer from the gas has no estimate here, and may be what limits this step."], "run_times": ["a search for a fragment's layers with the learned potential PET-MAD (175 atoms): 1,630 s on 16 vCPUs (AMD EPYC).", "anneals by molecular dynamics, and relaxations with a learned potential, and not DFT (130 atoms): 56 s on one shared H100.", "relaxations with a learned potential, and not DFT (130 atoms): 2 s on one shared H100.", "rev-vdW-DF2 relaxation of a slab in our DFT code, 4 runs (130 atoms): 280 to 447 s each on 16 vCPUs (AMD EPYC).", "rev-vdW-DF2 single point on a slab in our DFT code, with a search for lower electronic states, 3 runs (130 to 135 atoms): 67 to 1,182 s each on 16 vCPUs (AMD EPYC, Intel Xeon).", "a search for a fragment's poses with the learned potential PET-MAD (105 atoms): 440 s on 16 vCPUs (AMD EPYC).", "a search for a step's saddles with the learned potential PET-MAD, 2 runs (105 to 135 atoms): 1,229 to 1,473 s each on 16 vCPUs (AMD EPYC, Intel Xeon).", "a search for a fragment's poses among spectators with the learned potential PET-MAD (135 atoms): 1,172 s on 16 vCPUs (Intel Xeon).", "rev-vdW-DF2 search for a saddle and its ends in our DFT code, with the learned potential PET-MAD choosing the steps (135 atoms): 2,130 s on 16 vCPUs (AMD EPYC).", "r²SCAN+rVV10 single point on a slab in our DFT code, with a search for lower electronic states, 2 runs (130 to 135 atoms): 367 to 568 s each on 16 vCPUs (AMD EPYC, Intel Xeon).", "optB88-vdW single point on a slab in our DFT code, with a search for lower electronic states, 2 runs (130 to 135 atoms): 108 to 201 s each on 16 vCPUs (AMD EPYC, Intel Xeon).", "RPBE single point on a slab in our DFT code, with a search for lower electronic states, 2 runs (130 to 135 atoms): 97 to 120 s each on 16 vCPUs (AMD EPYC, Intel Xeon).", "rev-vdW-DF2 force constants of an adsorbate by finite differences in our DFT code (135 atoms): 1,186 s on 16 vCPUs (AMD EPYC)."]}